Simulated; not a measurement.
{"formula": "ErRhSn", "space_group": "P-62m", "property": "Mössbauer parameters", "of": {"nucleus": "119Sn"}, "method": {"name": "r²SCAN", "program": "our DFT code", "known_error": "In our tests its isomer shifts missed 27 measured ones by 0.12 mm/s on average, and its splittings were typically a quarter off, and too large for tin(II)."}, "notes": ["The parameters are for atoms at rest. Velocities are for the γ ray of 23.87 keV. The splitting has the sign of eQVzz, for the excited level's tabulated quadrupole moment Q of −132 mb (Stone, IAEA, INDC(NDS)-0833, 2021).", "The isomer shift is against CaSnO₃ or SnO₂, from the density at the nucleus by a straight line that is fitted to the measured shifts of 27 sites. How well it ranks similar crystals hasn't been tested. Any hyperfine field from the 4f moments of Er is left out.", "Spin–orbit coupling is left out, which can move the gradients at and beside Sn. In our tests it moved some heavy elements' by next to nothing, and Bi's in Bi₂Se₃ by over half.", "The remaining notes are on the crystal's structure and ground state.", "Er is calculated as trivalent, with its 4f electrons held in the core, so their moment and levels are left out. Its PAW file is pslibrary's, regenerated with an added f projector that was set by agreement with VASP.", "The ground state's values with spin–orbit coupling are our DFT code's without it, plus the changes that VASP finds in r²SCAN, since our DFT code can't add it with our PAW files that hold 4f electrons in the core."], "caution": "The crystal's structure or ground state is in some doubt; see the notes after the results.", "structure": {"cell": {"a": 7.556, "c": 3.713}, "sites": [["Er", "3f", 0.4034, 0, 0], ["Rh", "1a", 0, 0, 0], ["Rh", "2d", "1/3", "2/3", 0.5], ["Sn", "3g", 0.7347, 0, 0.5]], "relaxed_in": "r²SCAN", "starting_structure": "a measured one from the Crystallography Open Database"}, "values": {"sites": {"Sn": {"isomer_shift_mm_per_s": 1.68, "quadrupole_splitting_mm_per_s": 0.82, "Vzz_1e21_V_per_m2": -9.04, "asymmetry": 0.79, "Vzz_axis": "at right angles to c"}}}, "ground_state": {"method": "r²SCAN", "program": "our DFT code", "energy_above_hull_meV_per_atom": 0, "magnetic_order_without_4f_moments": "none"}, "notes_on_the_results": {"notes": ["By Löwdin's projections, Sn's valence shell holds 1.31 s and 2.89 p electrons, of which the p orbital along the axis of Vzz holds 1.05 electrons, and the two across it 0.92 each on average. These counts move charge from anions to cations, so they compare only between sites with like neighbours, and to about 0.03 electron. In our tests an imbalance of under 0.2 electron followed the gradient poorly. In a few test crystals an s electron was worth about +3.6 mm/s of shift, and a p electron −0.4.", "The remaining notes are on the crystal's structure and ground state.", "Learned potentials relaxed some other structures of this formula and put them higher, and DFT didn't calculate them, so one may still be lower."]}, "run_times": {"this_property": ["Our DFT code, r²SCAN single point with electric field gradients (9 atoms, 2,662 k-points): 22 s on 16 vCPUs (AMD EPYC).", "Our DFT code, r²SCAN single point with electric field gradients (9 atoms, 1,377 k-points): 42 s on 4 vCPUs (AMD EPYC).", "Our DFT code, r²SCAN single point (9 atoms, 637 k-points): 37 s on 4 vCPUs (AMD EPYC).", "Together these used 11 vCPU-minutes."]}}